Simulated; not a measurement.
{"reaction": "HfCl3(NH2) → HfCl3 + NH2", "what": "Loss of NH2 from amidotrichlorohafnium as a radical, in the gas", "ligands": {"NH2": "amido"}, "about": "Each species is calculated as one uncharged molecule in vacuum, in its lowest form found, whatever its form in a real solid, liquid or vapour. Molecules are chosen to fill series, and some have never been made.", "series": ["Loss of NH2 from MCl3(NH2) as a radical, in the gas", "Loss of X from HfCl3X as a radical, in the gas", "Loss of NH2 from Hf(NH2)Z3 as a radical, in the gas", "Loss of NH2 from Hf(NH2)ₙCl₄₋ₙ as a radical, in the gas"], "method": {"program": "The DFT code, in Gaussian basis sets, with all electrons and scalar relativity (X2C).", "structures": "Shapes, conformers and spins were searched with the learned potential OrbMol-v2. The lowest few of each spin were then relaxed in PBE0-D3(BJ), which also gave the harmonic vibrations. That used x2c-TZVPPall on C and H, and the energies' basis on other atoms.", "energies": "Single points on those structures, each with a search for lower electronic states, in x2c-TZVPPall (quadruple zeta from K on) with added diffuse functions, and with no counterpoise correction. Open shells are unrestricted, and so is a singlet where that lowers it. Each species has the spin that is lowest in ωB97M-V, which is the main method. ωB97M(2) is a double hybrid. Its second-order term can fail badly for a partly filled d shell, above all in the first row.", "CCSD(T)": "On restricted Hartree–Fock orbitals, in x2c-TZVPPall, plus MP2's change on going to x2c-QZVPPall with added diffuse functions. Hf to Hg instead have cc-pwCVTZ-PP and cc-pwCVQZ-PP, with core potentials. The valence is correlated, with any shells just under it, and the rest is frozen. It isn't extrapolated to a complete basis.", "thermal_terms": "An ideal gas at 1 bar, of rigid rotors with PBE0-D3(BJ)'s unscaled harmonic vibrations. The entropy of modes under about 100 cm⁻¹ is damped by Grimme's formula. Only one conformer counts, so entropies and free energies of floppy molecules are rough. All the methods share these terms, and the spin–orbit shift.", "charges_and_bond_orders": "Intrinsic charges and spin populations come from the DFT code's own form of intrinsic atomic orbitals, and bond orders are Wiberg–Mayer indices in similar orbitals.", "spin_orbit_coupling": "Its shift is that of self-consistent two-component PBE0, in a triple-zeta basis with spin–orbit core potentials on heavy atoms. A light degenerate radical has its first-order lowering instead, and a free F, Cl or Br atom has its hydride's shift plus that lowering (an atom's from the DFT code's built-in PBE atom)."}, "check_against_measurements": "This reaction counts as unchecked, as the check had too few cases like it. On 30 measured transition metals' bond enthalpies (nearly all to F, Cl or methyl, and none of them to Zr or Hf), ωB97M-V is off by a mean of 18 kJ/mol (4.8%), and passes the marks that were set beforehand.", "check_of_the_search": "Of 139 random reactions that were searched again, with 2.5 times the effort and other random starts, 0 of 263 species and 2 of 32 saddles came out over 4 kJ/mol lower. The largest fall in a barrier was 41 kJ/mol (13%). The reaction enthalpies moved by a mean of 0.1 kJ/mol (0.04%). That leaves out 1 whose repeat hadn't ended.", "products_less_reactants": {"enthalpy_at_298_K_kJ_per_mol": {"ωB97M-V": 446.7, "PBE0-D3(BJ)": 436.0, "r²SCAN-D4": 431.2, "ωB97M(2)": 448.6, "CCSD(T)": 446.1}, "agreement": "The 5 values agree on its sign. They span 17 kJ/mol, or 4% of ωB97M-V's.", "its_parts_kJ_per_mol": {"ωB97M-V electronic energy": 458.3, "spin–orbit shift": -0.5, "PBE0-D3(BJ) zero-point energy": -14.2, "heating to 298 K": 3.1}, "PBE0-D3(BJ)_entropy_at_298_K_J_per_mol_K": 146, "ωB97M-V_Gibbs_energy_at_1_bar_kJ_per_mol": {"298 K": 403, "500 K": 374, "700 K": 345}, "D3(BJ)_dispersion's_part_of_PBE0's_value_kJ_per_mol": 6.9}, "the_broken_bond_in_PBE0-D3(BJ)": {"ligand": "NH2", "distances_Å": {"Hf–N": 1.981}, "bond_order": 1.15, "relaxed_force_constant_N_per_m": 374, "ligand's_intrinsic_charge_e": -0.27, "ligand's_Bader_charge_e": -0.54, "electronic_energy_to_part_the_unrelaxed_fragments_kJ_per_mol": 472, "their_relaxation_afterwards_kJ_per_mol": {"the rest": -22, "the ligand": -3}}, "ceilings_on_the_rate": {"method": "A rough ceiling, as no path was searched: the equilibrium constant, times the rate at which the two products would rejoin if every collision of hard spheres 5 Å across did so, and at most kT/h. A barrier to rejoining, a change of spin or the need to line up makes the real rate lower, perhaps by powers of ten. It's the forward rate alone, in the high-pressure limit, so a small molecule at a reactor's pressure can be far slower, and a surface far faster. The rates aren't checked against measurements, and an error of 10 kJ/mol changes one 8-fold at 300 °C. The methods share their entropies, whose error can be tenfold too, and isn't in the spread.", "200 °C": {"log10_of_the_rate_per_s": {"ωB97M-V": -31.7, "PBE0-D3(BJ)": -30.5, "r²SCAN-D4": -30.0, "ωB97M(2)": -31.9, "CCSD(T)": -31.6}, "spread_across_methods_in_powers_of_ten": 1.9, "in_ωB97M-V": {"set_by": "the products' parting", "ΔH_kJ_per_mol": 445, "log10_of_the_prefactor_of_exp(−ΔH/RT)_per_s": 17.4}}, "300 °C": {"log10_of_the_rate_per_s": {"ωB97M-V": -23.2, "PBE0-D3(BJ)": -22.2, "r²SCAN-D4": -21.8, "ωB97M(2)": -23.3, "CCSD(T)": -23.1}, "spread_across_methods_in_powers_of_ten": 1.6, "in_ωB97M-V": {"set_by": "the products' parting", "ΔH_kJ_per_mol": 444, "log10_of_the_prefactor_of_exp(−ΔH/RT)_per_s": 17.3}}, "400 °C": {"log10_of_the_rate_per_s": {"ωB97M-V": -17.2, "PBE0-D3(BJ)": -16.4, "r²SCAN-D4": -16.0, "ωB97M(2)": -17.3, "CCSD(T)": -17.1}, "spread_across_methods_in_powers_of_ten": 1.3, "in_ωB97M-V": {"set_by": "the products' parting", "ΔH_kJ_per_mol": 443, "log10_of_the_prefactor_of_exp(−ΔH/RT)_per_s": 17.2}}}, "species": [{"species": "HfCl3(NH2)", "name": "amidotrichlorohafnium", "formula": "H2Cl3HfN", "spin": "singlet", "starts_relaxed": {"by the learned potential": 24, "by DFT, until clearly higher": 3}, "in_PBE0-D3(BJ)": {"bonds_to_the_centre": [{"ligand": "Cl", "count": 3, "distances_Å": {"Hf–Cl": 2.32}, "bond_order": 1.04, "relaxed_force_constant_N_per_m": 237, "ligand's_intrinsic_charge_e": -0.34}, {"ligand": "NH2", "count": 1, "distances_Å": {"Hf–N": 1.981}, "bond_order": 1.15, "relaxed_force_constant_N_per_m": 374, "ligand's_intrinsic_charge_e": -0.27}], "angles_degrees": {"Cl–Hf–Cl": [110, 114], "Cl–Hf–N": [107, 109]}, "centre's_charge_e": {"intrinsic": 1.31, "Bader": 2.45}, "dipole_moment_D": 2.62, "highest_filled_level_eV": -8.35, "orbital_gap_eV": 6.73, "zero_point_energy_kJ_per_mol": 72.9, "entropy_at_298_K_J_per_mol_K": 396, "strongest_harmonic_infrared_bands_[cm⁻¹,km/mol]": [[382, 136], [475, 179], [666, 92], [1534, 62], [3564, 83]], "atoms_Å": "Hf 0.000 0.000 0.000; Cl 0.417 -2.214 -0.552; Cl -0.818 1.278 -1.755; Cl 1.936 0.978 0.845; N -1.392 -0.008 1.410; H -1.541 -0.750 2.081; H -2.054 0.735 1.586"}}, {"species": "HfCl3", "name": "hafnium trichloride", "formula": "Cl3Hf", "spin": "doublet", "⟨S²⟩_in_ωB97M-V": 0.751, "starts_relaxed": {"by the learned potential": 16, "by DFT, until clearly higher": 5}, "in_PBE0-D3(BJ)": {"bonds_to_the_centre": [{"ligand": "Cl", "count": 3, "distances_Å": {"Hf–Cl": 2.307}, "bond_order": 1.06, "relaxed_force_constant_N_per_m": 251, "ligand's_intrinsic_charge_e": -0.33}], "angles_degrees": {"Cl–Hf–Cl": [120]}, "centre's_charge_e": {"intrinsic": 1.0, "Bader": 1.93}, "centre's_intrinsic_spin_population": 1.05, "dipole_moment_D": 0.0, "highest_filled_level_eV": -6.13, "orbital_gap_eV": 3.63, "zero_point_energy_kJ_per_mol": 8.3, "entropy_at_298_K_J_per_mol_K": 347, "strongest_harmonic_infrared_bands_[cm⁻¹,km/mol]": [[393, 173]], "atoms_Å": "Hf 0.000 0.000 0.000; Cl 0.525 -2.243 0.124; Cl -2.089 0.659 -0.722; Cl 1.567 1.585 0.594"}}, {"species": "NH2", "name": "aminyl radical", "formula": "H2N", "smiles": "[NH2]", "spin": "doublet", "⟨S²⟩_in_ωB97M-V": 0.753}], "run_times": ["search over shapes, conformers and spins, with the learned potential OrbMol-v2, 3 runs (3 to 7 atoms): 13 to 22 s each on 4 vCPUs (AMD EPYC).", "PBE0-D3(BJ) relaxations and vibrations, in the DFT code, 3 runs (3 to 7 atoms): 11 to 500 s each on 4 vCPUs (AMD EPYC).", "single points in four functionals, with PBE0's charges and bond orders, in the DFT code, 3 runs (3 to 7 atoms): 13 to 83 s each on 4 vCPUs (AMD EPYC).", "PBE0 single points without and with spin–orbit coupling, in the DFT code, 3 runs (3 to 7 atoms): 6 to 28 s each on 4 vCPUs (AMD EPYC).", "CCSD(T) in a triple-zeta basis, and MP2 in a quadruple-zeta one, in the DFT code (7 atoms): 29 s on 16 vCPUs (AMD EPYC).", "CCSD(T) in a triple-zeta basis, and MP2 in a quadruple-zeta one, in the DFT code (4 atoms): 118 s on 8 vCPUs (AMD EPYC).", "CCSD(T) in a triple-zeta basis, and MP2 in a quadruple-zeta one, in the DFT code (3 atoms): 6 s on 4 vCPUs (AMD EPYC).", "PBE0-D3(BJ) single points of the two unrelaxed fragments, in the DFT code (4 atoms): 20 s on 4 vCPUs (AMD EPYC)."]}